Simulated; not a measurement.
{"formula": "NiPd2Pt2", "space_group": "I4/mmm", "property": "optical response and colour of a metal", "method": {"name": "r²SCAN", "program": "dft", "known_error": "In our tests on 21 metals, its reflectance near 633 nm missed the measured one by 4 percentage points in the median, but by 19 to 28 in copper, TiN and AuAl₂, and in an earlier test by 38 in VN."}, "notes": ["The spectrum is that of independent particles, without local fields or spin–orbit coupling. The free electrons' damping isn't calculated, but taken as 0.1 eV. The transitions between bands are smeared by 0.1 eV, and their lifetimes, which would smooth peaks and dips, are left out.", "A reflectance is a flat surface's at normal incidence, and the colour is that of its mirror reflection in daylight. They and ε are means over polarisations. The film is free-standing and has that mean ε, and the sunlight is AM1.5G. The sphere is far smaller than the wavelength, and a value for a range is a mean over photon energy.", "These are the figures of the magnetic order that is given, and can change much with that order. The plasma energy and colour can be far off if the moments are false.", "The lowest plasmon is taken as the first energy at which ε₁ rises through zero with an ε₂ under 2, or under 5 if that zero is sharp. The strongest peak of energy loss can lie far higher. Over 8 eV ε₁ often grazes zero, so the plasmon can be many eV wide, and another zero could have counted. Its energy hasn't been tested against measurement.", "The remaining notes are on the crystal's structure and ground state.", "r²SCAN can give a metal moments that are too large, or that the real one lacks, and can choose the wrong order."], "structure": {"cell": {"a": 2.737, "c": 19.079}, "sites": [["Ni", "2a", 0, 0, 0], ["Pd", "4e", 0, 0, 0.1972], ["Pt", "4e", 0, 0, 0.4093]], "relaxed_in": "r²SCAN", "starting_structure": "a guess, made by putting other elements into another crystal's structure, and relaxing or resizing it with learned potentials"}, "values": {"unscreened_plasma_energy_of_free_electrons_eV": 6.66, "least_unscreened_plasma_energy_over_polarisations_eV": 5.78, "polarisation_of_plasmon_and_onset": "across c", "lowest_plasmon_eV": 23.49, "interband_onset_eV": null, "reflectance_percent": {"450 nm": 66, "550 nm": 71, "633 nm": 74, "650 nm": 74}, "permittivity_at_633_nm": {"ε1": -18, "ε2": 20}, "interband_ε2": {"0.5 eV": 127, "0.75 eV": 75, "1 eV": 43, "1.25 eV": 36, "1.5 eV": 27, "2 eV": 19, "3 eV": 11, "5 eV": 4.7}, "plasmonic_quality_−ε1/ε2_at_633_nm": 0.92, "colour_CIELAB": {"L*": 87, "a*": 1, "b*": 4, "C*": 4}, "sunlight_absorbed_by_an_opaque_piece_percent": 24, "daylight_through_a_10_nm_film_percent": 21, "width_of_hyperbolic_range_eV": 0.0, "absorption_of_a_small_sphere_in_water_um2_per_um3": {"400 to 700 nm": 14, "700 to 1350 nm": 2.5}, "mean_interband_ε2_from_800_to_2500_nm": 55}, "ground_state": {"method": "r²SCAN", "program": "dft", "energy_above_hull_meV_per_atom": 0, "magnetic_order": "ferromagnetic"}, "notes_on_the_results": {"notes": ["The free electrons' plasma energy is 6.66 eV (7.1 across c and 5.8 along c). The plasmon is given for light polarised across c, where the crystal conducts best. That polarisation's ε₁ first rises through zero at 7.89 eV, but with an ε₂ of 2.7 that is too damped to count as a plasmon. With such a loss a zero counts only if its width is under a fifth of its energy, and this one's width is 4.71 eV. The lowest zero that is sharp, or has little loss, is the plasmon at 23.49 eV.", "For light polarised across c, the ε₂ of the transitions between bands is already over 1 at 0.3 eV, the lowest energy that is looked at, so no onset is given. A clear window, in which it stays under 1 just above the plasmon, is looked for only where the plasmon lies under 5 eV.", "At 633 nm, depending on the polarisation, it reflects 75% across c and 72% along c, a contrast of 3 points.", "The absorption of a small sphere of it in water has no strong, clear peak between 0.5 and 5 eV, but rises to 109 μm² per μm³ by 5 eV. The sphere's plasmon needs ε₁ near −3.5 and a small ε₂.", "From 7.37 eV to 7.89 eV, ε₁ is negative for one polarisation and positive for another. But to count as hyperbolic it has to be larger in size than ε₂ in both, and no such range is 0.05 eV wide. Within that stretch it comes nearest at 7.68 eV, where ε is −0.22 + 2.8i across c and 0.22 + 2.8i along c."]}, "run_times": {"this_property": ["r²SCAN single point with independent-particle optics (5 atoms, 1,600 k-points, 48 empty bands, k·p interpolation between the k-points, spin-polarised): 9.5 min on 4 vCPUs (AMD EPYC)."]}}